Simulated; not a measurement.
{"formula": "ThNBr", "space_group": "P4/nmm", "property": "point defect", "of": {"defect": "O on N's site"}, "method": {"name": "HSE06 supercell at one k-point, with the atoms held where r²SCAN+rVV10 left them after a search in PBEsol, and corrected for its size", "program": "VASP 6.6.1, with our DFT code for the band gap and the permittivities, and pydefect 0.10.1 for the correction"}, "notes": ["Charges from +1 to −1 were calculated, in a supercell of 48 atoms whose images lie 11.2 Å apart. There, at one mean-value k-point, away from Γ, VASP relaxed seven defect structures with PBEsol, and then, with r²SCAN+rVV10, the best at each charge that the defect held. A relaxation stops, often at its first step in the second functional, once it is predicted to gain under 4 meV more in the first or 8 meV in the second, and that gain is counted. One that runs out of steps may have up to 50 meV left. The size correction (after Kumagai and Oba) uses a static permittivity of 11 to 25 by axis.", "Only the nearest neighbours are listed, so longer bonds may be left out.", "The remaining notes are on the crystal's structure and ground state.", "The gap in r²SCAN+rVV10 is typically 20 to 30% too narrow, by our tests."], "caution": "Some of these results are doubtful; see the notes after them.", "structure": {"origin_choice": 2, "cell": {"a": 4.093, "c": 7.585}, "sites": [["Th", "2c", 0.25, 0.25, 0.1514], ["N", "2a", 0.75, 0.25, 0], ["Br", "2c", 0.25, 0.25, 0.6334]], "relaxed_in": "r²SCAN+rVV10", "starting_structure": "a calculated one from the Materials Project"}, "values": {"host_band_gap_eV": 3.63, "stable_charges": [1, 0], "transition_levels": [{"charges": "+1/0", "above_valence_band_eV": 3.6, "below_conduction_band_eV": 0.03, "kind": "shallow donor"}]}, "ground_state": {"method": "r²SCAN+rVV10", "program": "our DFT code", "energy_above_hull_meV_per_atom": 0, "magnetic_order": "none"}, "notes_on_the_results": {"notes": ["VASP then ran HSE06 on two of the defect's structures and on the perfect cell, with the atoms held. Those are the states that were stable in r²SCAN or might become so, and the hybrid hasn't tested any other charge. The valence-band top is the perfect cell's highest level, moved by r²SCAN's step from its k-point to the true top, and the gap of 3.6 eV is HSE06's by our DFT code. These values leave out spin–orbit coupling, which hardly changes the ground state's gap.", "As the Fermi level rises through the gap, the defect's charge goes from +1 to 0. (+1/0) is shallow: no deeper state of its electron was found, and a hydrogen-like model with a calculated band mass of 0.67 free-electron masses binds it by roughly 0.025 eV. No negative state was found to be stable in the gap.", "Counting from the valence-band top, the study from r²SCAN+rVV10's energies, in the same gap, has (+1/0) shallow, about 0.025 eV from the conduction-band bottom by a hydrogen-like model.", "At a charge of +1, it has 4 Th at 2.40 Å and 4 N at 2.87 Å, where N had 4 Th at 2.35 Å and 4 N at 2.89 Å.", "In HSE06 some of the charge is in a band at a charge of 0, so that state is left out.", "Much of the conduction-band bottom lies on Th, whose 5f levels r²SCAN+rVV10 misplaces, so the defect's levels are less sure than usual. At a charge of −1 the extra electrons spread widely from each of the search's usual starting structures that settled in PBEsol, whose conduction band lies too low. So two distorted starting structures were relaxed again at a k-point where that band lies 0.34 eV higher. None gave a settled structure with those electrons localised in the gap. A DX centre isn't ruled out.", "These further numbers aren't settled. A state at a charge of 0 isn't counted, since some of the charge is in a band. If it is counted, then by HSE06's own states, at +1 and 0, (+1/0) lies 0.22 eV inside the conduction band. The energy of so spread an electron depends on the cell. At its one k-point, the perfect crystal's lowest empty level lies 0.49 eV above the conduction-band bottom, and the electron gains up to 0.13 eV by exchange with itself.", "A shallow level's depth isn't the hybrid's own, since the model takes its mass and permittivity from the study in r²SCAN. HSE06 often makes so wide a gap too narrow, by a few tenths of an eV or, in the widest, by over 2 eV, so levels may lie further from one edge or both than is given, and one just inside the true gap may be missed.", "The remaining notes are on the crystal's structure and ground state.", "The crystal's strongest bonds, judged by their lengths, formed layers before its relaxation, and now form a three-dimensional network."], "on_the_method": {"known_error": "Twenty donors' levels were 0.13 eV from measured ones on average, but the eight deeper than 0.1 eV were 0.3 off and the worst 1.2."}}, "run_times": {"this_property": ["Our DFT code, r²SCAN single point, 2 runs (6 atoms): 5 s (64 k-points) and 7 s (294 k-points) on 4 vCPUs (AMD EPYC).", "Our DFT code, r²SCAN single point with band energies, 2 runs (6 atoms, 64 k-points): 6 s (bands at 10 k-points) and 8 s (bands at 67 k-points) on 4 vCPUs (AMD EPYC).", "Our DFT code, HSE06 single point with band energies (6 atoms, 64 k-points, bands at 1 k-point): 24 s on 16 vCPUs (AMD EPYC).", "Our DFT code, r²SCAN single point with band energies (6 atoms, 144 k-points, bands at 4 k-points): 8 s on 4 vCPUs (AMD EPYC).", "Our DFT code, r²SCAN DFPT Γ-point phonons, permittivity and Born charges with their ground state (6 atoms, 64 k-points, further k-points of its own for the field's response): 33 s on 4 vCPUs (AMD EPYC).", "pydefect, finite-size charge corrections, 8 runs: 2 to 3 s each on 4 vCPUs (AMD EPYC), summing to 17 s.", "Its runs, timed or not, include those on the perfect crystal, and the semilocal search for the defect's structures."]}}